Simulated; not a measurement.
{"formula": "C16H13ClN2S", "space_group": "P-1", "property": "relaxed structure and formation energy", "method": {"name": "r²SCAN+rVV10", "program": "dft", "known_error": "On molecular and organic crystals with hydrogen in our tests, none with a Hubbard U, it put 14 formation energies 0.1 eV per atom below their measured enthalpies, and made volumes 5% too small, on average. Its competing phases and elements may have used any of our builds. Put on one zero, their energies agreed within 0.13 meV per atom in nine of ten, but about one magnetic run in fifty ended in another state."}, "notes": ["The hull is built from a list of measured and predicted phases of these elements, in the same method. Most of those were relaxed by a learned potential and then loosely by DFT, which in a few left the potential's cell as it was.", "The formation energy leaves out zero-point energy, which matters with so much hydrogen.", "The cohesive energy is relative to free atoms, and not to free molecules.", "An organic compound can lie far above the hull and still keep, since its bonds change only over high barriers.", "The groups are judged by their atoms' distances, and leave out bonds to metals.", "A label such as C1 counts that element's sites, in the structure's order.", "The formation energy is relative to graphite, H₂ molecules, N₂ molecules, orthorhombic S₈ and Cl₂ molecules.", "Our list of phases has no other structure of this formula, so none was compared."], "caution": "Some of these results are doubtful; see the notes after them.", "structure": {"cell": {"a": 8.062, "b": 8.636, "c": 10.164, "alpha": 85.66, "beta": 83.37, "gamma": 71.85}, "sites": [["C", "2i", 0.0183, 0.1872, 0.3899], ["C", "2i", 0.0277, 0.6464, 0.6497], ["C", "2i", 0.0649, 0.3979, 0.2353], ["C", "2i", 0.1496, 0.0721, 0.3188], ["C", "2i", 0.1653, 0.5259, 0.5753], ["C", "2i", 0.1956, 0.283, 0.1624], ["C", "2i", 0.1829, 0.847, 0.9341], ["C", "2i", 0.238, 0.1201, 0.2047], ["C", "2i", 0.2722, 0.9756, 0.8861], ["C", "2i", 0.3003, 0.6747, 0.9019], ["C", "2i", 0.3139, 0.9776, 0.7353], ["C", "2i", 0.3812, 0.446, 0.4042], ["C", "2i", 0.4057, 0.6705, 0.7705], ["C", "2i", 0.41, 0.8078, 0.6952], ["C", "2i", 0.4697, 0.6294, 0.2306], ["C", "2i", 0.478, 0.4737, 0.2871], ["H", "2i", 0.0537, 0.8464, 0.5216], ["H", "2i", 0.0608, 0.8735, 0.8878], ["H", "2i", 0.1482, 0.8531, 0.0412], ["H", "2i", 0.1857, 0.944, 0.3501], ["H", "2i", 0.19, 0.0964, 0.9164], ["H", "2i", 0.1906, 0.399, 0.6121], ["H", "2i", 0.1921, 0.0255, 0.6867], ["H", "2i", 0.2219, 0.591, 0.9049], ["H", "2i", 0.2635, 0.321, 0.0735], ["H", "2i", 0.3401, 0.0289, 0.1496], ["H", "2i", 0.3947, 0.9496, 0.9324], ["H", "2i", 0.3911, 0.6278, 0.9782], ["H", "2i", 0.3928, 0.0589, 0.7046], ["N", "2i", 0.2547, 0.5639, 0.4712], ["N", "2i", 0.4773, 0.7514, 0.1782], ["S", "2i", 0.4463, 0.237, 0.446], ["Cl", "2i", 0.0162, 0.6007, 0.1784]], "relaxed_in": "r²SCAN+rVV10", "before_relaxation": {"source": "a measured one from the Crystallography Open Database", "space_group": "P-1", "cell": {"a": 8.338, "b": 8.688, "c": 10.575, "alpha": 85.97, "beta": 80.81, "gamma": 73}, "sites": [["C", "2i", 0.0064, 0.1976, 0.3868], ["C", "2i", 0.0359, 0.6409, 0.6513], ["C", "2i", 0.0574, 0.4006, 0.237], ["C", "2i", 0.1354, 0.0838, 0.3171], ["C", "2i", 0.1715, 0.5215, 0.5765], ["C", "2i", 0.1858, 0.2868, 0.1667], ["C", "2i", 0.1928, 0.8451, 0.9274], ["C", "2i", 0.2236, 0.1295, 0.2073], ["C", "2i", 0.2724, 0.9751, 0.8795], ["C", "2i", 0.3102, 0.6775, 0.8974], ["C", "2i", 0.3224, 0.9748, 0.7339], ["C", "2i", 0.3813, 0.441, 0.4055], ["C", "2i", 0.4141, 0.6722, 0.768], ["C", "2i", 0.4188, 0.806, 0.6956], ["C", "2i", 0.4585, 0.626, 0.2355], ["C", "2i", 0.4725, 0.4696, 0.291], ["H", "2i", 0.0534, 0.8344, 0.5391], ["H", "2i", 0.0909, 0.8606, 0.889], ["H", "2i", 0.1597, 0.8534, 0.0195], ["H", "2i", 0.1623, 0.9764, 0.3446], ["H", "2i", 0.1935, 0.0786, 0.9041], ["H", "2i", 0.1957, 0.4142, 0.6039], ["H", "2i", 0.2218, 0.0118, 0.6923], ["H", "2i", 0.2432, 0.6025, 0.9012], ["H", "2i", 0.246, 0.3172, 0.0922], ["H", "2i", 0.31, 0.0526, 0.1601], ["H", "2i", 0.3725, 0.9615, 0.9197], ["H", "2i", 0.3851, 0.6436, 0.9618], ["H", "2i", 0.3925, 0.0464, 0.7081], ["N", "2i", 0.2574, 0.559, 0.4757], ["N", "2i", 0.4565, 0.7476, 0.1868], ["S", "2i", 0.4412, 0.2373, 0.4446], ["Cl", "2i", 0.0141, 0.5984, 0.1821]]}}, "values": {"formation_energy_eV_per_atom": 0.012, "energy_above_hull_meV_per_atom": 253, "cohesive_energy_eV_per_atom": 5.07, "band_gap_eV": 1.84, "gap_is_direct": true, "least_direct_gap_eV": 1.84, "density_g_per_cm3": 1.5, "volume_Å3_per_atom": 10.11, "magnetic_order": "none", "covalent_groups_of_non_metals_per_formula_unit": {"C16H13ClN2S": 1}, "dimensions_of_bonding": 0, "is_polar": false, "nearest_neighbours_Å": {"C–H": 1.08, "C–N": 1.16, "C–C": 1.37, "C–S": 1.72, "C–Cl": 1.74}, "neighbours": {"C1, C4, C6 and C8": "1 H at 1.08 to 1.09 Å and 2 C at 1.38 to 1.41 Å (C–C–C 119 to 121°)", "C2, C13 and C16": "3 C at 1.37 to 1.49 Å", "C3": "2 C at 1.39 and 1.41 Å (122° apart) and 1 Cl at 1.74 Å", "C5": "1 H at 1.10 Å, 1 N at 1.29 Å and 1 C at 1.45 Å (N–C–C 123°)", "C7, C9, C10 and C11": "2 H at 1.09 to 1.10 Å (106 to 107° apart) and 2 C at 1.49 to 1.53 Å (C–C–C 109 to 112°)", "C12": "1 N at 1.36 Å, 1 C at 1.39 Å (N–C–C 124°) and 1 S at 1.75 Å", "C14": "2 C at 1.37 and 1.49 Å (124° apart) and 1 S at 1.72 Å", "C15": "1 N at 1.16 Å and 1 C at 1.41 Å (N–C–C 174°)", "H1, H2, H3, H4, H5, H6, H7, H8, H9, H10, H11, H12 and H13": "1 C at 1.08 to 1.10 Å", "N1": "2 C at 1.29 and 1.36 Å (120° apart)", "N2": "1 C at 1.16 Å", "S": "2 C at 1.72 and 1.75 Å (93° apart)", "Cl": "1 C at 1.74 Å"}, "lowest_mixture_of_other_formulas": [{"formula": "C", "share_of_atoms": 0.447}, {"formula": "CH4", "space_group": "I-43m", "share_of_atoms": 0.189, "formation_energy_eV_per_atom": -0.258, "structure_is_from": "the Materials Project"}, {"formula": "NH4Cl", "space_group": "P-43m", "share_of_atoms": 0.182, "formation_energy_eV_per_atom": -0.706, "structure_is_from": "the Materials Project"}, {"formula": "(NH4)2S", "space_group": "Fm-3m", "share_of_atoms": 0.125, "formation_energy_eV_per_atom": -0.377, "structure_is_from": "OQMD"}, {"formula": "(NH4)2S5", "space_group": "P2_1/c", "share_of_atoms": 0.057, "formation_energy_eV_per_atom": -0.3, "structure_is_from": "the Materials Project"}], "energy_above_that_mixture_meV_per_atom": 253}, "measured": ["Measured at an unlisted temperature: a = 8.338 Å, b = 8.688 Å, c = 10.575 Å, α = 85.97°, β = 80.81° and γ = 73.00° (Asiri et al., Acta Crystallographica E, 2011; COD 2231643). The relaxed volume is 7.7% smaller. In the measured cell, the relaxed fractional coordinates put every atom but H within 0.20 Å of its measured place, and every H within 0.30 Å. A measured place of H is often rough, above all where it was found with X-rays, which hardly see H and put it too near the atom that it is bonded to."], "notes_on_the_results": {"notes": ["DFT reaches this structure both by itself and after a learned potential has taken the relaxation's first steps. No distortion of lower symmetry was looked for, except any that an order of spins or orbitals brings, so the crystal may be unstable against one.", "Its volume ends 8% smaller than in the measured structure from which it began. The calculation leaves out thermal and zero-point expansion.", "The strongest bonds, judged by their lengths, form separate C₁₆H₁₃N₂SCl groups, and the shortest contact between those is H–H at 2.19 Å. Between atoms other than H it is C–N at 3.18 Å.", "No moments survive from a start with parallel spins.", "The band gap is direct, at the zone-boundary point k = (0.5, 0.5, 0). The conduction bands are as low at Γ, to within 0.01 eV. Here k is in the reciprocal axes of the conventional cell.", "In our tests on crystals of molecules, so narrow a gap in r²SCAN+rVV10 was typically 25 to 40% narrower than HSE06's, which may itself be too narrow."]}, "run_times": {"relaxation_and_ground_state": ["The learned potential PET-MAD, first guess at the structure, which DFT may not use (66 atoms): 24 s on 4 vCPUs (Intel Xeon).", "r²SCAN+rVV10 single point, 2 runs (66 atoms, spin-polarised): 20 s (12 k-points) and 27 s (18 k-points) on 16 vCPUs (Intel Xeon).", "r²SCAN+rVV10 relaxation, 5 runs (66 atoms): from 10 s (12 k-points, 2 steps) to 41 s (60 k-points, 2 steps) on 16 vCPUs (Intel Xeon), summing to 2.3 min.", "r²SCAN+rVV10 single point with band energies, 3 runs (66 atoms, 18 k-points): from 16 s (bands at 15 k-points) to 41 s (bands at 31 k-points) on 16 vCPUs (Intel Xeon), summing to 87 s.", "Together these used 74 vCPU-minutes."]}}